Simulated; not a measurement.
{"fragment": "HCN", "formula": "CHN", "face": "NiAl(100)", "about": "Part of a network of reactions for the thermal atomic layer deposition of NiAl on itself. The slab was cut from the crystal at rev-vdW-DF2's lattice (a = 2.881 Å), and is 8.6 Å thick, with its lowest 57% of atoms held and Al outermost. In rev-vdW-DF2 its surface energy is 26% above that of the lowest face that was tried, (110), at chemical potentials midway between those of the film's equilibria with its two neighbouring solids. In rev-vdW-DF2's tests of this slab with Cl, CO and an adatom, a finer k-mesh than the energies' moved an energy of adsorption by up to 0.02 eV (1.4%), a wider cell (where the site was the same) by 0.007 eV (0.4%), and more held layers by 0.03 eV (1.9%), where the percentages are of those energies' mean size.", "method": "Plane-wave PAW DFT. rev-vdW-DF2 made the structures and vibrations, from starts that learned potentials proposed, and r²SCAN+rVV10, optB88-vdW and RPBE are single points on those structures. optB88-vdW is close kin to rev-vdW-DF2, so their agreement shows little, and RPBE has no dispersion, so it binds large fragments too weakly. A star marks what is adsorbed. Each fragment is alone in its cell on a clean face, where a film that grows is crowded and rough. Energies are electronic, with no zero-point energy unless they say so. The slab is Al48Ni36, with its lowest 48 atoms held, in a cell of 1.00 nm² by 25 Å, with a dipole correction. Its k-mesh is 2×2 shifted for structures and 3×3 shifted for energies, which are extrapolated from a Gaussian smearing of 0.2 eV. Each energy had a search for lower electronic states. rev-vdW-DF2's also tested for a magnet, and the other methods have spin only where it found one. Free molecules and solids were relaxed in rev-vdW-DF2 too, in cells and meshes of their own, and each method has one cutoff for them and the slab. Atoms count as bonded within 1.22 times the sum of their covalent radii plus 0.1 Å, and hollows of different stacking aren't told apart. Wavenumbers are with the slab held still, so by the reduced mass the stretch of a bond to one of its atoms is too low, by up to about half where that atom is much the lighter.", "search": "The learned potential PET-MAD relaxed 40 starts, which were made by docking it at random sites. It then tried 16 changes to the lowest. Another learned potential relaxed 96 more starts. DFT relaxed 2 of the proposed structures.", "known_errors": ["Against 9 binding energies of H, O and small molecules on Ru, Rh and Ir, derived from measurements, the mean absolute error was 0.33 eV (29% of the mean size) in rev-vdW-DF2, 0.49 (43%) in r²SCAN+rVV10, 0.33 (29%) in optB88-vdW and 0.29 (25%) in RPBE. In rev-vdW-DF2, all of them were too strong. RPBE's error is mostly that of NH₃ and two alkanes, which it binds too weakly or not at all. In rev-vdW-DF2, 7 differences between them of over 0.2 eV (0.61 on average) were 25% off, and 100% had the right sign. So rev-vdW-DF2 missed our pass mark (0.2 eV and 25%, with differences under 50% off and 85% right in sign). Trends between faces are barely tested. No measured case had a halogen, a precursor or a large ligand, or was on Mo or a compound.", "A random 75 early fragments were searched again, about three times as hard and from another seed. In rev-vdW-DF2 that found a state over 0.1 eV lower (3% of a mean formation energy) in 6 of them, by at most 0.8 eV. The larger ones among them had had about 50 to 65 starts on PET-MAD, where later ones have 112."], "first_starts_that_became_something_else_on_PET-MAD": {"CN* + H*": 1}, "adsorption_energy_eV": {"reaction": "HCN(g) → HCN*", "rev-vdW-DF2": -2.45, "r²SCAN+rVV10": -2.57, "optB88-vdW": -2.52, "RPBE": -1.72, "range": "0.85 eV, 37% of their mean size (0.12 eV without RPBE)", "signs": "agree"}, "formation_energy_eV": {"reaction": "CH4(g) + NH3(g) → HCN* + 3 H2(g)", "rev-vdW-DF2": 0.76, "r²SCAN+rVV10": 1.02, "optB88-vdW": 0.58, "RPBE": 1.48, "range": "0.90 eV, 94% of their mean size (0.44 eV without RPBE)", "signs": "agree"}, "desorption": {"about": "Whole, by detailed balance with an ideal gas, assuming that every collision sticks with no barrier, on 15 sites a nm². It may react sooner. The adsorbate's atoms vibrate harmonically on a rigid slab, with imaginary modes and those under 50 cm⁻¹ raised to that, which understates the entropy of what is loosely bound.", "°C": [200, 300, 400], "rev-vdW-DF2_zero_point_change_on_adsorbing_eV": 0.06, "free_energy_of_adsorption_at_10_Pa_eV": {"rev-vdW-DF2": [-1.19, -0.93, -0.67], "r²SCAN+rVV10": [-1.3, -1.04, -0.78], "optB88-vdW": [-1.26, -1.0, -0.74], "RPBE": [-0.46, -0.19, 0.07]}, "log10_rate_constant_per_s": {"rev-vdW-DF2": [-8.5, -4.0, -0.9], "r²SCAN+rVV10": [-9.7, -5.0, -1.7], "optB88-vdW": [-9.2, -4.6, -1.4], "RPBE": [-0.7, 2.4, 4.6], "range": [9.0, 7.4, 6.3], "range_without_RPBE": [1.2, 1.0, 0.8]}}, "in_rev-vdW-DF2": {"bonded": "C to 2 Al; N to 2 Al", "bonds_to_the_slab_Å": {"C1–Al(s)": [2.03, 2.03], "N3–Al(s)": [1.86, 1.86]}, "own_bonds_Å": {"C1–H2": 1.1, "C1–N3": 1.48}, "bader_charge_e": -2.64, "bader_charges_e": {"C1": -0.94, "H2": 0.02, "N3": -1.72}, "work_function_eV": {"clean": 4.22, "with_it": 4.27}, "largest_move_of_a_slab_atom_Å": 0.17, "wavenumbers_cm-1": "223 394 436 523 569 707 891 1123 2963", "poses_and_their_eV_above_it_on_the_structures_mesh": [["C to 2 Al; N to 2 Al", 0.0], ["C to 2 Al and 1 Ni; N to 2 Al and 1 Ni", 0.68]], "structure_Å": "C1 0.00 0.00 1.36; H2 0.11 -0.07 2.45; N3 -1.18 0.78 0.91; Al(s) 1.43 0.73 0.12; Al(s) -0.12 -1.60 0.12; Al(s) -1.06 2.41 0.01; Al(s) -2.63 0.05 0.01"}, "run_times": ["a search for a fragment's poses with the learned potential PET-MAD (87 atoms): 126 s on 16 vCPUs (AMD EPYC).", "relaxations with a learned potential, and not DFT (87 atoms): 5 s on one shared H100.", "rev-vdW-DF2 relaxation of a slab, 3 runs (84 to 87 atoms): 53 to 317 s each on 16 vCPUs (Intel Xeon).", "rev-vdW-DF2 single point on a slab, with a search for lower electronic states, 3 runs (84 to 87 atoms): 25 to 516 s each on 16 vCPUs (AMD EPYC, Intel Xeon).", "r²SCAN+rVV10 single point on a slab, with a search for lower electronic states, 2 runs (84 to 87 atoms): 187 to 214 s each on 16 vCPUs (Intel Xeon).", "optB88-vdW single point on a slab, with a search for lower electronic states, 2 runs (84 to 87 atoms): 37 to 163 s each on 16 vCPUs (AMD EPYC, Intel Xeon).", "RPBE single point on a slab, with a search for lower electronic states, 2 runs (84 to 87 atoms): 46 to 58 s each on 16 vCPUs (Intel Xeon).", "rev-vdW-DF2 force constants of an adsorbate by finite differences in the DFT code (87 atoms): 517 s on 16 vCPUs (Intel Xeon)."]}